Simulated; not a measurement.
{"formula": "RbMnRuAs2", "space_group": "I-4m2", "property": "magnetic ground state among collinear orders", "method": {"name": "r²SCAN", "program": "dft", "known_error": "On metals of V to Ni other than oxides and halides in our tests, it told rightly whether a magnet has a net moment or is an antiferromagnet in 82 of 96, made strong magnets' net moments 14% too large on average, and gave moments to 13 of 22 that have no magnetic order. Its competing phases and elements may have used any of our builds. Put on one zero, their energies agreed within 0.13 meV per atom in nine of ten, but about one magnetic run in fifty ended in another state."}, "notes": ["The moments are spins alone, and a site's is that within a sphere whose radius is about 0.4 of its atom's shortest bond.", "Moments that are too large can reverse the polarisation's sign, as they do in iron.", "In our tests r²SCAN made most magnetic metals' net moments too large, a few by over half. A weak moment can be several times too large, and even a large one may not be real."], "caution": "Some of these results are doubtful; see the notes after them.", "structure": {"cell": {"a": 3.931, "c": 14.65}, "sites": [["Rb", "2a", 0, 0, 0], ["Mn", "2c", 0, 0.5, 0.25], ["Ru", "2d", 0, 0.5, 0.75], ["As", "4e", 0, 0, 0.3497]], "relaxed_in": "r²SCAN", "starting_structure": "a calculated one from the Open Quantum Materials Database"}, "values": {"magnetic_order": "ferromagnetic", "kind_of_order_is_decided_in_this_method": false, "net_moment_μB_per_formula_unit": 2.58, "magnetisation_T": 0.27, "site_moments_μB": {"Mn": 3.24, "Ru": -0.28, "As": -0.12}, "spin_polarisation_at_fermi_level_percent": -63, "list_of_orders": [{"order": "parallel spins", "energy_meV_per_magnetic_atom": 0}, {"order": "spins opposed in none of the Mn–Mn pairs at 3.93 Å and all at 7.83 Å", "energy_meV_per_magnetic_atom": 0.4}, {"order": "spins opposed in 1/4 of the Mn–Mn pairs at 3.93 Å and 3/4 at 7.83 Å", "energy_meV_per_magnetic_atom": 54}, {"order": "spins opposed in half of the Mn–Mn pairs at 3.93 Å and half at 7.83 Å", "energy_meV_per_magnetic_atom": 113}, {"order": "spins opposed in all of the Mn–Mn pairs at 3.93 Å and half at 7.83 Å", "energy_meV_per_magnetic_atom": 340}]}, "ground_state": {"method": "r²SCAN", "program": "dft", "energy_above_hull_meV_per_atom": 43}, "notes_on_the_results": {"notes": ["By their coarse meshes of k-points, the list's energies can be several meV off.", "The polarisation is averaged over about 0.1 eV, and is negative since it favours the minority spin.", "The magnetic order is undecided, since the lowest states are too close to rank with confidence. One of them has opposed spins and no net moment, and the values are for another. The opposed moments on Ru are too small to count in the order's name, and over 0.5 μB they would make it ferrimagnetic.", "This is the lowest state found from five collinear starts. The list's distances and energies, per Mn, are from rougher runs with fewer k-points, on the structure relaxed from parallel spins. With the two compared states relaxed and with the full k-points, the best other state lies 1.1 meV per Mn higher."]}}